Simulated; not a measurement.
{"formula": "MgB9N", "space_group": "R-3m", "property": "vacancy", "of": {"defect": "N vacancy", "charge": 0}, "method": {"name": "r²SCAN supercell, relaxed in a fixed cell", "program": "dft", "known_error": "In 25 pure metals the vacancy's energy was 0.3 eV from the measured one on average and up to 1.1 eV off, and five vacancies other than O's in compounds with a gap were 0.2 to 1.1 eV too low; no alloy or metallic compound was checked, and of magnetic compounds only two oxides, whose O vacancies were 0.3 and 0.9 eV too high."}, "notes": ["It is in a supercell of 132 atoms that repeats every 10.7 Å.", "In the compound the chemical potential of N is at most its element's, and wherever it is lower, the vacancy costs less by as much.", "This functional tends to spread electrons that may really be localised, with a distortion and a deep level, and no starting structure was made to localise one.", "Only the neutral defect was calculated, though in a crystal with a gap a charged one may cost less.", "The remaining notes are on the crystal's structure and ground state.", "The gap in r²SCAN is typically 20 to 30% too narrow, by our tests."], "caution": "Some of these results are doubtful; see the notes after them.", "values": {"formation_energy_with_its_atom_put_in_its_element_eV": 6.32, "the_same_with_no_atom_moved_eV": 6.48, "element_as": "N₂ molecules", "change_of_net_moment_muB": null}, "structure": {"cell": {"a": 5.478, "c": 19.987}, "sites": [["Mg", "6c", 0, 0, 0.1959], ["B", "18h", 0.1059, 0.8941, 0.5361], ["B", "18h", 0.1078, 0.8922, 0.0676], ["B", "18h", 0.1562, 0.8438, 0.6827], ["N", "6c", 0, 0, 0.3004]], "relaxed_in": "r²SCAN", "starting_structure": "a measured one from the Crystallography Open Database"}, "ground_state": {"method": "r²SCAN", "program": "dft", "energy_above_hull_meV_per_atom": 0, "magnetic_order": "none"}, "notes_on_the_results": {"notes": ["Relaxing moves the nearest atoms: 3 B by 0.02 Å inwards on average.", "It has no moment in this cell, where both spins share an odd number of electrons equally, though a lone vacancy would have at least one unpaired. The crystal's gap in r²SCAN is 1.89 eV, and the vacancy leaves 1.0 electrons in the conduction band or near it. Electrons or holes crowd the band of so small a cell, and an estimate of that, 0.09 eV, has been taken off the energy. Even so, the vacancy's energy can lie 0.5 eV from a lone one's.", "A learned potential (PET-OMat) gave DFT its first guess, and found no other low minimum by pushing the atoms around this vacancy."]}, "run_times": {"this_property": ["The learned potential PET-OMat, relaxations of a supercell with a vacancy (131 atoms, 1 defect position): 85 s on 16 vCPUs (AMD EPYC).", "r²SCAN relaxation in a fixed cell, 2 runs (8 k-points, 4 steps): 74 s (131 atoms) and 76 s (132 atoms) on 16 vCPUs (AMD EPYC).", "r²SCAN single point, 4 runs (131 atoms): from 15 s (8 k-points) to 1.8 min (18 k-points) on 16 vCPUs (AMD EPYC), summing to 4.4 min.", "r²SCAN single point, 2 runs (22 atoms): 6 s (108 k-points) and 10 s (48 k-points) on 4 vCPUs (AMD EPYC).", "Together these used 2.2 vCPU-hours.", "Its runs, timed or not, include those on the perfect crystal, but not any shared ones behind its element's energy."]}}